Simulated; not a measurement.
{"formula": "Zr6MnGe2", "space_group": "P-62m", "property": "Bader charges", "method": {"name": "r²SCAN, with Bader's analysis of the density", "program": "our DFT code", "known_error": "In our tests on over 100 crystals, our DFT code's and VASP's mean charges of an element differed by 0.01 e in the median, and by about 0.3 e at most, in perchlorates, where our DFT code's match a calculation with all the electrons."}, "notes": ["Sites are numbered by element in the order of the structure's list, and are given only where an element's atoms differ by 0.05 e or more.", "A Bader charge is not an oxidation state: in a salt it's usually smaller, and in an alloy it also counts how the atoms share the space.", "Our own script averages the atoms' charges, and gives any maximum of the density on a bond between two like atoms of a non-metal or metalloid to those atoms.", "Electrons between the atoms, as in an electride, count as an atom's unless the density has a maximum there.", "The remaining notes are on the crystal's structure and ground state.", "r²SCAN can give a metal moments that are too large, or that the real one lacks, and can choose the wrong order."], "values": {"mean_charges_e": {"Zr": 0.98, "Mn": -1.98, "Ge": -1.94}, "charges_of_unlike_sites_e": {"Zr1": 1.09, "Zr2": 0.87}, "mean_basin_volumes_Å3": {"Zr": 17.7, "Mn": 22.9, "Ge": 26.3}}, "structure": {"cell": {"a": 7.475, "c": 3.752}, "sites": [["Zr", "3f", 0.4103, 0, 0], ["Zr", "3g", 0.7502, 0, 0.5], ["Mn", "1a", 0, 0, 0], ["Ge", "2d", "1/3", "2/3", 0.5]], "relaxed_in": "r²SCAN", "starting_structure": "a calculated one from the Open Quantum Materials Database"}, "ground_state": {"method": "r²SCAN", "program": "our DFT code", "energy_above_hull_meV_per_atom": 65, "magnetic_order": "ferromagnetic"}, "run_times": {"this_property": ["Our DFT code, r²SCAN single point with Bader charges (9 atoms, 624 k-points, spin-polarised): 3.0 min on 4 vCPUs (AMD EPYC)."]}}